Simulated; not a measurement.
{"formula": "ScGa(BO3)2", "space_group": "R-3", "property": "Seebeck coefficient against doping and temperature", "of": {"carriers": "electrons"}, "method": {"name": "Boltzmann equation at a constant relaxation time, on HSE06's bands with spin–orbit coupling, as our own script fitted them to its levels and r²SCAN's", "program": "The DFT code and BoltzTraP2 26.3.1", "known_error": "In our only tests with gaps over 1 eV in r²SCAN, on three oxides and TiCoSb, whose gaps reach 2.2 eV, it fell short of all 14 measured coefficients, typically by a third."}, "notes": ["BoltzTraP2 interpolated the bands from 267 k-points that symmetry leaves distinct, and misses further points near the edges by about 1 meV.", "Each mass is that of one parabolic band with as many electrons and the same conductivity or Seebeck coefficient.", "The values without an axis are for grains of all orientations side by side.", "While one sign of carrier conducts, the coefficient depends on how the relaxation time changes with energy, and not on its length. The second set of values has scattering in proportion to the density of states, which in doped crystals missed measurements by more, nearly always falling short, and sometimes had the wrong sign.", "Doping only moves the Fermi level in the static crystal's bands, which is crude at 10²¹ per cm³. Phonon drag and polarons are left out, and whether the crystal can be so doped or so heated isn't calculated.", "The remaining notes are on the crystal's structure and ground state.", "The gap in r²SCAN is typically 20 to 30% too narrow, by our tests."], "caution": "Some of these results are doubtful; see the notes after them.", "values": {"net_doping_per_cm3": [1e+18, 1e+19, 1e+20, 1e+21], "seebeck_coefficient_microvolt_per_K": {"300 K": [-681, -483, -289, -126], "600 K": [-799, -600, -403, -217], "900 K": [-855, -657, -459, -265]}, "seebeck_coefficient_with_scattering_by_density_of_states_microvolt_per_K": {"300 K": [-608, -410, -218, -47], "600 K": [-715, -517, -320, -132], "900 K": [-781, -582, -385, -192]}, "seebeck_coefficient_by_axis_microvolt_per_K": {"a": {"300 K": [-684, -486, -292, -132], "600 K": [-803, -605, -408, -221], "900 K": [-858, -659, -461, -267]}, "c": {"300 K": [-670, -472, -277, -105], "600 K": [-778, -580, -383, -197], "900 K": [-845, -647, -449, -257]}}, "conductivity_over_relaxation_time_1e18_per_ohm_m_s": {"300 K": [0.013, 0.13, 1.3, 10], "600 K": [0.0079, 0.079, 0.77, 6.9], "900 K": [0.0056, 0.056, 0.55, 5.2]}, "conductivity_over_relaxation_time_by_axis_1e18_per_ohm_m_s": {"a": {"300 K": [0.016, 0.16, 1.5, 13], "600 K": [0.0096, 0.096, 0.95, 8.5], "900 K": [0.0069, 0.069, 0.68, 6.5]}, "c": {"300 K": [0.0087, 0.087, 0.84, 6.3], "600 K": [0.0044, 0.044, 0.43, 3.7], "900 K": [0.0029, 0.029, 0.29, 2.6]}}, "fermi_level_above_the_conduction_band_bottom_eV": {"300 K": [-0.14, -0.08, -0.02, 0.06], "600 K": [-0.36, -0.24, -0.12, 0.01], "900 K": [-0.6, -0.42, -0.25, -0.06]}, "conductivity_mass_in_electron_masses": {"300 K": [2.1, 2.1, 2.2, 2.7], "600 K": [3.6, 3.6, 3.6, 4.1], "900 K": [5.1, 5.1, 5.1, 5.4]}, "seebeck_mass_in_electron_masses": {"300 K": [4.3, 4.3, 4.3, 4.8], "600 K": [5.3, 5.3, 5.3, 5.6], "900 K": [5.5, 5.5, 5.5, 5.5]}, "highest_power_factor_over_relaxation_time_1e10_W_per_m_K2_s": {"300 K": 17, "600 K": 32, "900 K": 36}, "doping_at_that_power_factor_per_cm3": {"300 K": 7e+20, "600 K": 1e+21, "900 K": 1e+21}, "seebeck_coefficient_at_that_power_factor_microvolt_per_K": {"300 K": -148, "600 K": -217, "900 K": -265}, "gap_of_these_bands_eV": 6.51}, "structure": {"cell": {"a": 4.659, "c": 14.808}, "sites": [["Sc", "3a", 0, 0, 0], ["Ga", "3b", 0, 0, 0.5], ["B", "6c", 0, 0, 0.2442], ["O", "18f", 0.0129, 0.3018, 0.2461]], "relaxed_in": "r²SCAN", "starting_structure": "a calculated one, made by putting other elements into a structure from the Materials Project or the Crystallography Open Database and relaxing it with the learned potential PET-OMat"}, "ground_state": {"method": "r²SCAN", "program": "dft", "energy_above_hull_meV_per_atom": 0, "magnetic_order": "none"}, "notes_on_the_results": {"notes": ["The bands are r²SCAN's, corrected by a fit to HSE06's own levels at 59 k-points. Near the edges the fit misses a point that is left out of it by about 4 meV, on average.", "The bands have a gap of 6.51 eV, against a gap of 5.04 eV in r²SCAN with spin–orbit coupling.", "Within 0.3 eV of their bottom, the conduction bands have minima at the zone-boundary point k = (0, 0.5, 1) (3 valleys) and at a point near k = (0.51, −0.39, 0.74) (6 valleys, 0.17 eV higher). Here k is in the reciprocal axes of the conventional cell. Valleys with a barrier of under 15 meV between them count as one.", "The highest power factor is sought among the dopings of 10¹⁷ to 10²¹ per cm³ that give the coefficient the carriers' own sign, and leave the Fermi level within 0.5 eV of the gap. At 600 and 900 K it is still rising at one of those limits."]}, "run_times": {"this_property": ["r²SCAN+SOC single point with band energies, 5 runs (10 atoms, 100 k-points): from 6 s (bands at 18 k-points) to 9 s (bands at 78 k-points) on 16 vCPUs (AMD EPYC), summing to 36 s.", "Gaussian-process model of a hybrid's correction to the bands, 3 runs: 1 to 2 s each on 4 vCPUs (Intel Xeon), summing to 4 s.", "HSE06+SOC single point with band energies, 2 runs (10 atoms, 4×4×4 k-mesh, light settings): 60 s (bands at 20 k-points) and 78 s (bands at 25 k-points) on 16 vCPUs (AMD EPYC).", "BoltzTraP2, band interpolation and Boltzmann transport (10 atoms, 10 bands, 267 irreducible k-points): 8 s on 4 vCPUs (Intel Xeon).", "BoltzTraP2, band interpolation and search for valleys (10 atoms, 10 bands, 267 irreducible k-points): 3 s on 4 vCPUs (Intel Xeon).", "Together these used 47 vCPU-minutes."]}}